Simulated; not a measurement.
{"material": "amorphous Al₇₉B₂₁ oxide", "family": "silicate glasses and oxynitrides", "design": {"base": "Al", "second": "B", "second_percent": 21, "third": null, "third_percent": 0, "fourth": null, "fourth_percent": 0, "nitrogen": 0}, "nominal_atomic_percent": {"Al": 31.6, "B": 8.4, "O": 60.0}, "method": "One cell of this glass, which learned potentials quenched from the melt and DFT then relaxed. One cell's values scatter about the glass's. Springs kept the hot anions from pairing. So fast a quench leaves more disorder than a real glass has, and the composition may really crystallise or unmix. VASP then calculated the cells in r²SCAN+rVV10 at one k-point, without spin. A learned potential proposes how the ions follow a strain or a field, and directions in which it slides are pinned. That can leave one cell's modulus a fifth too high. The moduli are Voigt's averages, an upper bound. Neighbours are counted within 1.32 times the cation's usual distance to its three nearest anions, and their means are over the cations. The mean bond length averages each kind of bond's median. The formation energy is from the elements' crystals and molecules, with no correction. The electrons' responses are plain r²SCAN's. The spectrum is of independent electrons on a finer mesh, with the empty bands raised by HSE06's shift. Tauc's line is fitted where α is 30,000 to 200,000 per cm, and no gap is given where it ends well below the cells' lowest transitions. The index is at 633 nm, from ε∞ in a finite field, with that spectrum's dispersion.", "check_against_measurements": {"summary": "Against measurements on dense films and bulk glasses of oxides and oxynitrides, this method's mean error, and its root-mean-square error in a change, were: density 1% low and 5% (45 cases); Young's modulus 18% low and 21% (29 cases); index 1% high and 3% (34 cases); dielectric constant κ 3% low and 37% (76 cases); Tauc gap 13% low and 23% (31 cases, and 1 with no value). Over amorphous materials of all sorts, they were 1% high and 2% for 50 bond lengths, and 1% high and 13% for 53 coordination numbers. No formation energy or thermal conductivity was compared.", "properties": {"density": {"bar": "met", "least_change_taken_as_resolved": "12%"}, "Young's modulus": {"bar": "missed, with an error in a change of 21% (23% among films), against a bar of 11% and 64% for predicting no change", "least_change_taken_as_resolved": "26%"}, "refractive index": {"bar": "missed, with an error in a change of 4.1% among films, against a bar of 3.5% and 19% for predicting no change", "least_change_taken_as_resolved": "7%"}, "dielectric constant κ": {"bar": "missed, with an error in a change of 37% (45% among films), against a bar of 15% and 90% for predicting no change", "least_change_taken_as_resolved": "45%"}, "Tauc gap": {"bar": "missed, with an error in a change of 23%, against a bar of 9% and 39% for predicting no change", "least_change_taken_as_resolved": "26%"}, "mean bond length": {"bar": "missed, with an error in a change of 2.7% among films, against a bar of 2% and 22% for predicting no change", "least_change_taken_as_resolved": "4%"}, "mean coordination number": {"bar": "missed, with an error in a change of 13% (15% among films), against a bar of 10% and 69% for predicting no change", "least_change_taken_as_resolved": "17%"}}}, "atoms_in_the_cell": {"Al": 31, "B": 9, "O": 60}, "density_g_per_cm3": 2.995, "youngs_modulus_gpa": 156.836, "mean_coordination": 4.45, "mean_bond_length_angstrom": 1.762, "formation_energy_ev_per_atom": -3.046, "static_dielectric_constant": 7.053, "refractive_index": 1.646, "tauc_gap_ev": 5.977, "bulk_modulus_gpa": 119.827, "shear_modulus_gpa": 61.175, "electronic_dielectric_constant": 2.672, "hse06_gap_between_levels_at_gamma_ev": 5.882, "failures": [], "structure_from_the_learned_potential": {"cubic_cell_side_angstrom": 10.195, "positions_angstrom": {"Al": [[7.008, 2.008, 3.81], [9.626, 3.701, 6.15], [0.061, 6.706, 4.724], [4.735, 9.462, 6.539], [5.394, 6.681, 3.029], [5.445, 8.193, 0.42], [7.662, 0.353, 9.634], [4.024, 2.102, 2.896], [6.667, 5.478, 0.844], [0.272, 2.189, 8.297], [2.402, 0.299, 7.833], [6.78, 3.859, 6.355], [7.84, 5.717, 4.213], [3.985, 7.273, 7.927], [8.512, 8.011, 0.837], [5.293, 9.416, 3.36], [5.817, 1.167, 1.194], [0.759, 5.662, 1.808], [7.871, 8.817, 4.185], [9.713, 3.657, 3.429], [8.732, 0.498, 2.459], [5.232, 1.805, 8.347], [2.068, 2.653, 5.553], [0.306, 2.512, 0.729], [1.853, 5.045, 6.788], [6.415, 6.673, 6.759], [7.815, 3.514, 9.091], [3.63, 5.691, 0.276], [3.259, 2.86, 9.833], [7.628, 1.073, 6.804], [1.209, 6.68, 9.089]], "B": [[1.454, 0.923, 2.472], [5.187, 4.559, 8.508], [7.869, 8.899, 7.108], [3.119, 0.568, 5.048], [0.602, 9.374, 4.042], [3.706, 4.839, 4.483], [0.135, 9.422, 9.171], [9.324, 5.618, 10.011], [2.965, 4.479, 2.381]], "O": [[9.92, 5.667, 3.309], [6.23, 4.412, 9.549], [8.631, 2.212, 3.158], [3.846, 4.454, 9.092], [0.984, 8.162, 4.501], [7.729, 7.611, 7.418], [9.286, 2.509, 9.6], [8.341, 8.858, 2.295], [5.28, 5.838, 7.857], [6.995, 7.235, 0.331], [2.406, 6.37, 7.777], [0.245, 0.981, 1.736], [7.638, 1.082, 1.069], [2.167, 0.764, 6.08], [6.908, 0.223, 3.609], [6.996, 5.743, 2.689], [0.378, 5.521, 6.008], [1.219, 3.35, 7.129], [8.574, 7.23, 4.765], [5.128, 7.82, 6.634], [4.907, 8.178, 2.098], [0.636, 3.074, 4.674], [4.859, 2.063, 10.177], [9.319, 1.957, 6.864], [6.616, 5.431, 5.552], [2.382, 1.824, 2.131], [0.797, 8.315, 8.897], [4.584, 0.479, 2.32], [5.416, 3.479, 7.508], [4.345, 5.972, 4.328], [4.186, 7.335, 9.683], [6.047, 9.797, 10.138], [3.396, 1.671, 8.293], [4.974, 5.746, 1.422], [0.733, 0.384, 8.569], [8.551, 4.175, 4.749], [8.095, 9.918, 8.014], [6.195, 8.02, 4.113], [2.217, 5.501, 2.791], [6.903, 2.28, 5.557], [5.666, 0.585, 7.106], [1.627, 0.008, 3.491], [8.186, 4.13, 7.416], [10.106, 5.497, 8.934], [4.055, 9.757, 4.898], [5.793, 2.536, 2.647], [9.648, 6.635, 0.767], [7.723, 9.542, 5.892], [9.537, 9.882, 4.031], [8.313, 4.804, 0.182], [3.013, 4.345, 5.607], [1.912, 6.189, 0.407], [3.403, 1.822, 4.573], [1.514, 2.608, 9.676], [3.379, 9.088, 7.672], [3.712, 3.887, 3.396], [9.229, 9.414, 10.044], [3.111, 4.008, 1.126], [7.075, 1.859, 8.655], [0.221, 3.89, 1.763]]}}, "structure_relaxed_by_dft": {"cubic_cell_side_angstrom": 10.164, "positions_angstrom": {"Al": [[7.005, 2.015, 3.792], [9.611, 3.685, 6.147], [0.089, 6.684, 4.747], [4.655, 9.46, 6.434], [5.372, 6.667, 3.023], [5.422, 8.171, 0.418], [7.645, 0.361, 9.607], [4.046, 2.122, 2.919], [6.638, 5.453, 0.847], [0.264, 2.168, 8.282], [2.366, 0.301, 7.744], [6.774, 3.857, 6.32], [7.836, 5.704, 4.197], [3.971, 7.283, 7.885], [8.487, 7.986, 0.844], [5.247, 9.391, 3.359], [5.797, 1.166, 1.17], [0.767, 5.647, 1.81], [7.85, 8.791, 4.173], [9.707, 3.651, 3.435], [8.713, 0.495, 2.462], [5.196, 1.794, 8.27], [2.081, 2.607, 5.564], [0.303, 2.481, 0.747], [1.87, 5.005, 6.794], [6.389, 6.668, 6.723], [7.779, 3.49, 9.067], [3.611, 5.685, 0.258], [3.242, 2.854, 9.786], [7.596, 1.061, 6.777], [1.183, 6.656, 9.041]], "B": [[1.498, 0.963, 2.521], [5.162, 4.553, 8.458], [7.875, 8.86, 7.085], [2.887, 0.467, 4.812], [0.623, 9.365, 4.147], [3.713, 4.832, 4.495], [0.097, 9.383, 9.107], [9.291, 5.564, 10.007], [2.982, 4.485, 2.374]], "O": [[9.914, 5.654, 3.322], [6.2, 4.404, 9.512], [8.632, 2.208, 3.144], [3.813, 4.443, 9.042], [1.021, 8.158, 4.578], [7.728, 7.568, 7.388], [9.244, 2.466, 9.591], [8.344, 8.828, 2.312], [5.252, 5.838, 7.816], [6.972, 7.211, 0.337], [2.4, 6.358, 7.752], [0.296, 0.939, 1.789], [7.621, 1.084, 1.076], [2.061, 0.719, 6.011], [6.898, 0.231, 3.601], [6.974, 5.725, 2.684], [0.39, 5.495, 6.019], [1.214, 3.329, 7.13], [8.576, 7.219, 4.745], [5.133, 7.843, 6.617], [4.873, 8.162, 2.09], [0.655, 3.06, 4.674], [4.825, 2.037, 10.108], [9.286, 1.945, 6.85], [6.604, 5.426, 5.522], [2.41, 1.837, 2.136], [0.676, 8.247, 8.766], [4.577, 0.499, 2.311], [5.402, 3.473, 7.459], [4.322, 5.983, 4.335], [4.169, 7.33, 9.644], [6.036, 9.769, 10.118], [3.364, 1.68, 8.197], [4.948, 5.743, 1.414], [0.727, 0.373, 8.543], [8.538, 4.163, 4.747], [8.081, 9.882, 8.001], [6.185, 8.002, 4.095], [2.23, 5.511, 2.782], [6.896, 2.276, 5.534], [5.641, 0.569, 7.04], [1.714, 0.099, 3.651], [8.163, 4.123, 7.403], [10.081, 5.429, 8.935], [3.955, 9.667, 4.796], [5.798, 2.547, 2.628], [9.608, 6.599, 0.787], [7.745, 9.513, 5.869], [9.551, 9.875, 4.038], [8.275, 4.753, 0.211], [3.02, 4.317, 5.61], [1.898, 6.2, 0.4], [3.364, 1.783, 4.547], [1.506, 2.571, 9.666], [3.332, 9.054, 7.611], [3.733, 3.896, 3.395], [9.205, 9.398, 10.041], [3.108, 4.005, 1.116], [7.038, 1.846, 8.616], [0.239, 3.871, 1.768]]}}, "run_times": ["melt and quench on the learned potential PET-MAD-S 1.6, 6 runs (100 atoms): 6,317 to 7,659 s each on 4 vCPUs (AMD EPYC).", "r²SCAN+rVV10 relaxation in VASP, 6 runs (100 atoms): 171 to 390 s each on 16 vCPUs (AMD EPYC, Intel Xeon).", "r²SCAN response to a field in VASP, 4 runs (100 atoms): 382 to 1,039 s each on 16 vCPUs (AMD EPYC, Intel Xeon).", "r²SCAN+rVV10 force constants in VASP, 4 runs (100 atoms): 320 to 530 s each on 16 vCPUs (AMD EPYC, Intel Xeon).", "r²SCAN+rVV10 elastic constants in VASP, 6 runs (100 atoms): 412 to 777 s each on 16 vCPUs (AMD EPYC, Intel Xeon).", "HSE06 levels in VASP, 4 runs (100 atoms): 84 to 112 s each on 16 vCPUs (AMD EPYC, Intel Xeon).", "r²SCAN optical spectrum in VASP, 4 runs (100 atoms): 263 to 402 s each on 16 vCPUs (AMD EPYC, Intel Xeon)."]}